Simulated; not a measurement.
{"formula": "Rb2LiNp3O12", "space_group": "R-3m", "property": "Mössbauer parameters", "of": {"nucleus": "237Np"}, "method": {"name": "r²SCAN", "program": "dft", "known_error": "In our tests its isomer shifts missed 6 measured ones by 6 mm/s on average, of a range of 92."}, "notes": ["The parameters are for atoms at rest. They are calculated with harder PAW data than usual. Velocities are for the γ ray of 59.54 keV. The coupling is eQVzz, for the ground level's tabulated quadrupole moment Q of +3886 mb (Stone, IAEA, INDC(NDS)-0833, 2021).", "The isomer shift is against NpAl₂, from the density at the nucleus by a straight line that is fitted to the measured shifts of 6 sites. So few sites, of which only one is in a metal, make the known error itself unsure. The one of Np(VI) was missed by 16 mm/s when it was left out of the fit. We haven't compared this nucleus's calculated couplings with measured ones.", "Spin–orbit coupling is left out, which can move the gradients at and beside Np. In our tests it moved some heavy elements' by next to nothing, and Bi's in Bi₂Se₃ by over half.", "The remaining notes are on the crystal's structure and ground state.", "Where empty 5f levels set the gap, that in r²SCAN can be far narrower than a hybrid functional's, and we haven't tested it against measurement.", "With spin–orbit coupling a gap in r²SCAN is usually too narrow, so it needn't be nearer the real one than the gap without."], "values": {"sites": {"Np": {"isomer_shift_mm_per_s": -80, "quadrupole_coupling_mm_per_s": 230.81, "Vzz_1e21_V_per_m2": 118, "asymmetry": 0.19, "Vzz_axis": "towards a neighbouring O"}}}, "structure": {"cell": {"a": 7.872, "c": 17.176}, "sites": [["Rb", "6c", 0, 0, 0.376], ["Li", "3a", 0, 0, 0], ["Np", "9d", 0.5, 0, 0.5], ["O", "18h", 0.1302, 0.8698, 0.1936], ["O", "18h", 0.1279, 0.8721, 0.9341]], "relaxed_in": "r²SCAN", "starting_structure": "a calculated one from the Alexandria database"}, "ground_state": {"method": "r²SCAN", "program": "dft", "energy_above_hull_meV_per_atom": 53, "magnetic_order": "none"}, "run_times": {"this_property": ["r²SCAN single point with electric field gradients (18 atoms, 5×5×5 k-mesh, 800 eV cutoff): 71 s on 4 vCPUs (Intel Xeon)."]}}